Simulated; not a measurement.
{"film": "amorphous In–Ga oxide (In:Ga = 1:1)", "defect": "one added H", "method": "Plane-wave PAW DFT in VASP 6.6.1, with the potentials In_d, Ga_d_GW, Zn, O and H, at 450 eV, in a periodic amorphous cell of about 72 metal atoms, made self-consistent at the one k-point (¼, ¼, ¼). Each run begins with a rough one in PBEsol, which in a charged cell gives a BRMIX warning, as it starts from neutral atoms. Every run is a single point at a structure that r²SCAN relaxed in our DFT code, in a cell that a learned potential had quenched. A defect's structure is a minimum from a search about one site. It needn't be the lowest there, nor its charge the stable one. The cell has one defect for about 100 O, and a uniform background cancels any charge. Its O are matched to the perfect film's by the least movement, which also names any vacant site, and a distance from the defect is from the nearest of that site and its H. r²SCAN and LAK are meta-GGAs, and HSE06 is a screened hybrid. A shift is a core electron's binding energy, as XPS sees it, less its element's mean in the perfect cell. An initial-state shift has no hole, and is that of the depth of r²SCAN's 1s level, for the metals too. A shift with the hole comes from the cost in total energy of taking an electron from one atom's O 1s, In 3d, Ga 2p or Zn 2p shell and out of the cell, while the valence electrons relax, without spin, and the atoms and the other core electrons are held. That cost less the 1s level's depth is set against its mean over eight O, or two atoms of that metal, drawn at random from the perfect cell, and the difference is added to the initial-state shift. A defect's cell is aligned with the perfect one on the levels of the half of the atoms that lie furthest from the defect. The atoms described are any hydroxyl's O, the nearest metal to any H on metal and, where electrons are trapped, the nearby metal or pair of metals whose spheres gain most s electrons in r²SCAN. Beside an H, those must also match the metals that hold the electrons in our DFT code. If that leaves no O or no metal, the most changed one is added, which is that within 4 Å whose 1s level the defect moves most, up or down. In, Ga and Zn count as bonded to O within 2.65, 2.35 and 2.5 Å, and to H within 2.45, 2.2 and 2.25, and H to O within 1.3.", "film's_making": "The film is modelled by 8 cubic, periodic and stoichiometric cells of 180 atoms, with no surface and no hydrogen of their own. A learned potential cooled each from a melt, at 10 K/ps from 1,900 to 700 K, at no pressure. r²SCAN relaxed the cells to zero pressure, though a cube keeps a shear stress of about 1 GPa, and aged them: it put a vacancy (neutral, and +2) or a proton at each O, or a hydride beside each metal atom, relaxed, undid that and relaxed again, and kept any form that was over 0.04 eV lower with no O–O or metal–metal bond. A wider search can still find lower ones. A sputtered or ALD film isn't made so, and its structure may differ.", "known_errors": "An initial-state shift can have the wrong sign beside a defect: in our first 450 or so defects, r²SCAN's hole added 0.4 to 1.0 eV at a hydroxyl, and took 0.3 to 1.0 eV from a metal with trapped electrons, 0.2 ± 0.1 from a hydride's metal and 0.1 ± 0.2 from an O beside a vacancy. Beside a charged defect that was alone, with no free carriers, the shifts would be roughly 0.2 eV higher for each positive charge and lower for each negative one, which can be 100% of them, and that isn't added. The few drawn atoms leave the zero of the shifts with a hole unsure by about 0.04 eV, or 8% of a shift of 0.5 eV. In five defects' cells, a cutoff of 600 eV or four k-points moved r²SCAN's shifts by at most 0.01 eV, or 2% of their mean size. Between gases, such shifts were within about 5% of those of PySCF with all electrons, though each metal had only two or three gases. No larger cell was tried, and no second code has repeated a film.", "lab_check": "Against hydroxyls' measured O 1s shifts in eight crystalline hydroxides and oxyhydroxides, r²SCAN's were 14% (0.16 eV) off on average, mostly too small, which passes our bar of 25%. LAK's and HSE06's were 12% off. In amorphous InGaZnO₄, ZnGa₂O₄ and ZnAl₂O₄, seven separations of O 1s from a metal's line, less the same in that metal's own oxide, were 92% (0.23 eV) off in r²SCAN, which misses that bar, though the sources themselves scatter by 0.1 to 0.3 eV. The shifts of metal–metal bonds in GaSe and InSe had the right sign and were 33% too small, but are too few for a test. No shift at a vacancy or a hydride was checked.", "series": "XPS shifts: added H atoms in amorphous In–Ga oxide (In:Ga = 1:1)", "cell": {"name": "cell 5, site 99", "atoms_with_no_defect": "In36 Ga36 O108", "side_Å": 13.21, "film's_density_g/cm³": 6.02}, "charge": "−1", "hydrogen_is": "a hydroxyl", "atoms_within_4_Å_of_the_defect_or_described_below,_by_their_numbers_in_this_cell,_xyz_in_Å": "H 180: 0.00 0.00 0.00; O 163: -0.15 0.00 1.00; O 113: 0.13 0.00 -1.60; Ga 57: -1.68 0.28 -1.51; Ga 69: -1.71 0.99 1.52; In 0: 1.79 0.52 1.72; O 150: -2.08 1.50 -0.21; O 100: -0.36 -2.90 -0.92; O 110: 2.29 -1.91 -0.77; O 139: 2.00 1.98 -1.27; In 22: 0.95 -2.91 0.75; In 26: 0.73 -1.92 -2.40; O 83: 1.83 -1.53 2.09; O 99: -2.77 -1.24 -1.38; In 13: 0.47 2.12 -2.67; O 103: -0.85 2.17 2.65; In 28: 3.18 0.08 -1.58; O 128: 3.54 0.40 0.43; O 94: -1.57 1.50 -2.88; O 93: 2.04 2.62 1.62; O 119: -3.29 0.09 1.93; Ga 55: -1.17 -3.72 2.16", "about_this_form": ["Its H is bonded as at charge +1, and metals nearby trap the two further electrons. Except in Ga-rich films with no In, such forms nearly always lie over their site's form at +1 in HSE06, even with the Fermi level at the conduction edge.", "The film doesn't go back once this defect is undone, so its changes include a lasting rearrangement."], "atoms": [{"line": "O 1s of atom 163", "is": "a hydroxyl's O", "neighbours_(and_how_many_O_each_metal_has)": "Ga at 1.92 Å (4 O), In at 2.14 Å (5 O); H at 1.007 Å", "from_the_defect_Å": 1.01, "in_the_perfect_film": "Ga at 1.87 Å (4 O), In at 2.09 Å (5 O), In at 2.12 Å (5 O)", "moved_from_there_Å": 0.32, "initial-state_shift_in_r²SCAN_eV": 0.21, "of_which_the_change_from_the_perfect_film_eV": 0.66, "shift_with_the_hole_eV": {"r²SCAN": 0.83, "LAK": 0.94, "HSE06": 0.82}}, {"line": "Ga 2p of atom 55", "is": "a metal with a share of the trapped electrons", "neighbours": "O at 1.91, 1.95 and 2.02 Å; nearest metal In at 2.67 Å", "from_the_defect_Å": 4.46, "in_the_perfect_film": "O at 1.84, 1.84, 1.89 and 1.89 Å; nearest metal Ga at 3.12 Å", "moved_from_there_Å": 0.27, "s_electrons_gained_in_r²SCAN": 0.14, "initial-state_shift_in_r²SCAN_eV": 0.08, "of_which_the_change_from_the_perfect_film_eV": -0.01, "shift_with_the_hole_eV": {"r²SCAN": -0.48, "LAK": -0.47, "HSE06": -0.52}}, {"line": "In 3d of atom 22", "is": "a metal with a share of the trapped electrons", "neighbours": "O at 2.11, 2.12, 2.25 and 2.26 Å; nearest metal Ga at 2.67 Å", "from_the_defect_Å": 3.15, "in_the_perfect_film": "O at 2.05, 2.10, 2.12, 2.16 and 2.17 Å; nearest metal In at 3.09 Å", "moved_from_there_Å": 1.01, "s_electrons_gained_in_r²SCAN": 0.1, "initial-state_shift_in_r²SCAN_eV": -0.03, "of_which_the_change_from_the_perfect_film_eV": 0.06, "shift_with_the_hole_eV": {"r²SCAN": -0.51, "LAK": -0.54, "HSE06": -0.54}}], "other_atoms_within_4_Å": {"columns": "the atom (and its neighbours), its distance from the defect in Å, its initial-state shift in r²SCAN, and the change in that from the perfect film, in eV", "rows": ["O 113 (In2Ga) 1.60 -0.59 -0.19", "Ga 57 (4 O) 2.28 -0.04 -0.03", "Ga 69 (4 O) 2.49 -0.01 0.12", "In 0 (5 O) 2.54 -0.39 -0.08", "O 150 (InGa2) 2.57 -0.18 0.07", "O 100 (In3, was In2Ga) 3.07 -0.69 -0.77", "O 110 (In4) 3.08 -0.61 -0.34", "O 139 (In2Ga) 3.08 -0.16 -0.17", "In 26 (6 O) 3.16 -0.62 -0.23", "O 83 (In2Ga) 3.17 -0.53 -0.49", "O 99 (Ga3) 3.33 0.92 0.23", "In 13 (5 O) 3.44 0.26 -0.04", "O 103 (InGa2) 3.53 0.06 0.05", "In 28 (6 O) 3.56 -0.02 0.16", "O 128 (In3) 3.59 -0.37 -0.19", "O 94 (InGa2) 3.61 -0.11 -0.42", "O 93 (InGa2) 3.69 0.12 -0.03", "O 119 (InGa2) 3.81 -0.02 0.04"]}, "initial-state_shifts_in_r²SCAN_of_the_cell's_107_O_other_than_a_hydroxyl's": {"mean_change_from_the_perfect_film_of_the_12_within_4_Å_eV": -0.18, "greatest_eV": {"here": 1.02, "at_the_same_sites_in_the_perfect_film": 0.98}, "number_over_+0.8_eV": {"here": 3, "at_the_same_sites_in_the_perfect_film": 2}}, "rough_addition_to_the_shifts_beside_the_defect_if_it_were_alone,_with_no_background_or_free_carriers,_as_a_point_charge_in_the_film's_calculated_static_permittivity_eV": -0.2, "mean_seconds_for_one_hole_on_16_vCPUs,_with_the_last_two_starting_from_r²SCAN's_orbitals": {"the start in PBEsol": 265, "r²SCAN": 414, "LAK": 525, "HSE06": 2695}, "run_times": ["r²SCAN ground state, with core levels and field gradients, in VASP, 2 runs (180 to 181 atoms): 576 to 792 s each on 16 vCPUs (Intel Xeon).", "single points with a core hole in r²SCAN, then LAK, then HSE06, in VASP, 3 runs (181 atoms): 3,375 to 4,301 s each on 16 vCPUs (AMD EPYC, Intel Xeon).", "LAK ground state, with core levels and field gradients, in VASP (181 atoms): 781 s on 16 vCPUs (AMD EPYC).", "HSE06 ground state, with core levels and field gradients, in VASP (181 atoms): 3,948 s on 16 vCPUs (AMD EPYC)."]}